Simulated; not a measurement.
{"formula": "V5GaAl2", "space_group": "I4/mmm", "property": "electric field gradients and quadrupole couplings", "method": {"name": "r²SCAN", "program": "dft", "known_error": "In our tests on 74 crystals, none a known magnet or with a U, 83 quadrupole couplings lay typically 10% from the measured ones, but small ones can be far off, and in four salts with nearly degenerate d orbitals Fe's Mössbauer splittings were mostly 1.6 to 3 times too large."}, "notes": ["The gradients are for atoms at rest. Vzz is the tensor's principal value of largest size. A coupling is the size of eQVzz/h, for the isotope's tabulated quadrupole moment Q (Stone, IAEA, INDC(NDS)-0833, 2021). A site's number counts its element's sites in the structure's order.", "The gradients are those of the magnetic state, whose order, uneven filling of the orbitals or slight distortion can give a site a gradient or an asymmetry that the structure's symmetry forbids. Where it makes a site's atoms differ, the largest is given. An NQR line leaves out the hyperfine field of that order, which would split it."], "caution": "Some of these results are doubtful; see the notes after them.", "values": {"sites": {"V1": {"Vzz_1e21_V_per_m2": -8.53, "asymmetry": 0.0, "isotope": "51V", "quadrupole_coupling_size_MHz": 10.7, "highest_NQR_line_MHz": 2.3}, "V2": {"Vzz_1e21_V_per_m2": -1.47, "asymmetry": 0.18, "isotope": "51V", "quadrupole_coupling_size_MHz": 1.85, "highest_NQR_line_MHz": 0.394}, "Ga": {"Vzz_1e21_V_per_m2": -0.96, "asymmetry": 0.0, "isotope": "69Ga", "quadrupole_coupling_size_MHz": 3.99, "highest_NQR_line_MHz": 1.99}, "Al": {"Vzz_1e21_V_per_m2": -1.98, "asymmetry": 0.0, "Vzz_axis": "along c", "isotope": "27Al", "quadrupole_coupling_size_MHz": 7.0, "highest_NQR_line_MHz": 2.1}}}, "structure": {"cell": {"a": 3.695, "c": 16.377}, "sites": [["V", "2a", 0, 0, 0], ["V", "8g", 0, 0.5, 0.1256], ["Ga", "2b", 0, 0, 0.5], ["Al", "4e", 0, 0, 0.249]], "relaxed_in": "r²SCAN", "starting_structure": "a calculated one from the Alexandria database"}, "ground_state": {"method": "r²SCAN", "program": "dft", "energy_above_hull_meV_per_atom": 64, "magnetic_order": "antiferromagnetic"}, "notes_on_the_results": {"notes": ["By Löwdin's projections, Al's p orbital along the axis of Vzz holds 1.01 electrons, and the two across it 0.77 each on average. These counts move charge from anions to cations, so they compare only between sites with like neighbours, and to about 0.03 electron. In our tests such counts followed large changes of a gradient, but not always those of about 10%.", "At V1, V2 and Ga, a coarser mesh of k-points may change the gradient by up to a quarter, or by 0.04 × 10²¹ V/m² where it is small.", "The remaining notes are on the crystal's structure and ground state.", "DFT often gives a metal weak moments that the real one lacks, so this one's may not be real."]}, "run_times": {"this_property": ["r²SCAN single point with electric field gradients, 2 runs (8 atoms, spin-polarised): 88 s (1,728 k-points) and 1.9 min (3,888 k-points) on 16 vCPUs (Intel Xeon).", "r²SCAN single point (8 atoms, 800 k-points, spin-polarised): 39 s on 16 vCPUs (Intel Xeon).", "Together these used 65 vCPU-minutes."]}}